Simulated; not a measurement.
{"formula": "VFe3Pt12", "space_group": "P4/mmm", "property": "magnetic ground state among collinear orders", "method": {"name": "r²SCAN", "program": "dft", "known_error": "On metals of V to Ni other than oxides and halides in our tests, it told rightly whether a magnet has a net moment or is an antiferromagnet in 82 of 96, made strong magnets' net moments 14% too large on average, and gave moments to 13 of 22 that have no magnetic order. Its competing phases and elements may have used any of our builds. Put on one zero, their energies agreed within 0.13 meV per atom in nine of ten, but about one magnetic run in fifty ended in another state."}, "notes": ["The moments are spins alone, and a site's is that within a sphere whose radius is about 0.4 of its atom's shortest bond.", "A label such as Fe1 counts that element's sites, in the structure's order.", "The values with spin–orbit coupling rest on a further run, with no atom moved and the spins started along c. All the others leave it out.", "The polarisation is averaged over about 0.1 eV.", "Moments that are too large can reverse the polarisation's sign, as they do in iron.", "In our tests r²SCAN made most magnetic metals' net moments too large, a few by over half. A weak moment can be several times too large, and even a large one may not be real."], "caution": "Some of these results are doubtful; see the notes after them.", "values": {"magnetic_order": "ferrimagnetic", "kind_of_order_is_decided_in_this_method": true, "net_moment_μB_per_formula_unit": 6.04, "magnetisation_T": 0.3, "site_moments_μB": {"V": 1.45, "Fe1": -3.62, "Fe2": 3.6, "Pt1": 0.1, "Pt2": -0.17, "Pt3": 0.22, "Pt4": 0.15}, "spin_polarisation_at_fermi_level_percent": 3, "with_spin_orbit": {"sizes_of_spin_moments_μB": {"V": 1.46, "Fe": 3.59, "Pt": {"from": 0.02, "to": 0.21}}, "net_spin_moment_μB_per_formula_unit": 5.97}, "without_it_on_the_same_k_points": {"sizes_of_spin_moments_μB": {"V": 1.48, "Fe": 3.6, "Pt": {"from": 0.02, "to": 0.21}}, "net_spin_moment_μB_per_formula_unit": 6.07}, "list_of_orders": [{"order": "the ground state's order (spins opposed in all of the Fe1–Fe2 pairs at 3.88 Å, none of the V–V pairs at 3.89 Å and none of the Fe2–V pairs at 3.91 Å)", "energy_meV_per_magnetic_atom": -26}, {"order": "spins opposed in none of the Fe1–Fe2 pairs at 3.88 Å, all of the V–V pairs at 3.89 Å and none of the Fe2–V pairs at 3.91 Å", "energy_meV_per_magnetic_atom": -9.5}, {"order": "spins opposed in none of the Fe1–Fe2 pairs at 3.88 Å, half of the V–V pairs at 3.89 Å and all of the Fe2–V pairs at 3.91 Å", "energy_meV_per_magnetic_atom": -7.1}, {"order": "parallel spins", "energy_meV_per_magnetic_atom": 0}, {"order": "Fe opposed to V (spins opposed in none of the Fe1–Fe2 pairs at 3.88 Å, none of the V–V pairs at 3.89 Å and all of the Fe2–V pairs at 3.91 Å)", "energy_meV_per_magnetic_atom": 29}]}, "structure": {"cell": {"a": 3.894, "c": 15.492}, "sites": [["V", "1a", 0, 0, 0], ["Fe", "1b", 0, 0, 0.5], ["Fe", "2g", 0, 0, 0.2533], ["Pt", "1c", 0.5, 0.5, 0], ["Pt", "1d", 0.5, 0.5, 0.5], ["Pt", "2h", 0.5, 0.5, 0.2499], ["Pt", "4i", 0, 0.5, 0.1249], ["Pt", "4i", 0, 0.5, 0.3753]], "relaxed_in": "r²SCAN", "starting_structure": "a calculated one from the Alexandria database"}, "ground_state": {"method": "r²SCAN", "program": "dft", "energy_above_hull_meV_per_atom": 0}, "notes_on_the_results": {"notes": ["By their coarse meshes of k-points, the list's energies can be several meV off.", "Spins are opposed in all of the Fe1–Fe2 pairs at 3.82 Å and in none of the Fe1–Fe1 pairs at 3.89 Å.", "This is the lowest state found from 15 collinear starts. The list's distances and energies, per V or Fe atom, are from rougher runs with fewer k-points, on the structure relaxed from parallel spins. With the two compared states relaxed and with the full k-points, this state lies 28 meV per V or Fe atom below parallel spins. The list leaves out further states, from −4.9 up."]}}